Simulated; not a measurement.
{"formula": "CdAuO2", "space_group": "P-1", "property": "effective masses", "method": {"name": "r²SCAN without spin–orbit coupling or phonons, as the bare bands' conductivity masses, averaged over each edge's carriers at 300 K", "program": "The DFT code and BoltzTraP2 26.3.1", "known_error": "We have no test on the edges of a gap that may lie between d levels, whose masses depend strongly on the functional."}, "notes": ["A carrier's mass is the harmonic mean over directions.", "The distance to the next band is the least at one k-point, among the states within 0.1 eV of the edge.", "Coordinates of k are in the reciprocal axes of the conventional cell.", "The remaining notes are on the crystal's structure and ground state.", "The gap of an oxide of Zn, Cd, In or tetravalent Sn in r²SCAN is often half the real one."], "caution": "Some of these results are doubtful; see the notes after them.", "values": {"electron_mass_mₑ": 0.41, "electron_masses_by_direction_mₑ": {"at 2° from the normal to the ab plane": 0.25, "at 5° from [110]": 0.4, "at 22° from [1−10]": 1.4}, "electron_density_of_states_mass_mₑ": 0.79, "effective_density_of_conduction_states_at_300_K_per_cm3": 1.8e+19, "conduction_bottom_at": "near k = (0.16, 0.36, 0.51)", "distance_to_the_next_conduction_band_eV": 1.77, "hole_mass_mₑ": 1.5, "hole_masses_by_direction_mₑ": {"at 12° from the normal to the ac plane": 0.94, "at 13° from a": 1.7, "at 17° from [10−1]": 2.9}, "hole_density_of_states_mass_mₑ": 1.7, "effective_density_of_valence_states_at_300_K_per_cm3": 5.6e+19, "valence_top_at": "zone-boundary point k = (0.5, −0.5, 0)", "distance_to_the_next_valence_band_eV": 0.46}, "structure": {"cell": {"a": 4.059, "b": 5.499, "c": 5.989, "alpha": 64.34, "beta": 73.79, "gamma": 86.64}, "sites": [["Cd", "2i", 0.2258, 0.7301, 0.53], ["Au", "1a", 0, 0, 0], ["Au", "1e", 0.5, 0.5, 0], ["O", "2i", 0.1814, 0.1611, 0.1913], ["O", "2i", 0.2188, 0.2806, 0.6413]], "relaxed_in": "r²SCAN", "starting_structure": "a calculated one from the Materials Project"}, "ground_state": {"method": "r²SCAN", "program": "dft", "energy_above_hull_meV_per_atom": 53, "magnetic_order": "none"}, "notes_on_the_results": {"notes": ["The gap of these bands, 1.17 eV, is well under HSE06's with spin–orbit coupling, 2.16, so a light band's mass is probably too light.", "The remaining notes are on the crystal's structure and ground state.", "Learned potentials relaxed some other structures of this formula and put them higher, and DFT didn't calculate them, so one may still be lower."]}, "run_times": {"this_property": ["r²SCAN single point with band energies, 5 runs (8 atoms, 96 k-points): from 5 s (bands at 320 k-points) to 9 s (bands at 290 k-points) on 16 vCPUs, summing to 35 s.", "r²SCAN single point with band energies (8 atoms, 96 k-points, bands at 1 k-point): 12 s on 4 vCPUs (Intel Xeon).", "BoltzTraP2, band interpolation and Boltzmann transport (8 atoms, 3 bands, 758 irreducible k-points): 20 s on 4 vCPUs (Intel Xeon).", "Together these used 11 vCPU-minutes."]}}